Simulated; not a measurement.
{"fragment": "Ir(MeCp)", "formula": "IrC6H7", "abbreviations": {"MeCp": "methylcyclopentadienyl, C6H7"}, "face": "Ir(211)", "about": "Part of a network of reactions for the thermal atomic layer deposition of Ir on itself. The slab was cut from the crystal at rev-vdW-DF2's lattice (a = 3.859 Å), and is 8.5 Å thick, with its lowest 50% of atoms held. It has (111) terraces three atoms wide, between (100) steps. In rev-vdW-DF2's tests of this slab with Cl, CO and an adatom, a finer k-mesh than the energies' moved an energy of adsorption by up to 0.008 eV (0.4%), a wider cell (where the site was the same) by 0.009 eV (0.5%), and more held layers by 0.02 eV (1.2%), where the percentages are of those energies' mean size.", "method": "Plane-wave PAW DFT. rev-vdW-DF2 made the structures and vibrations, from starts that learned potentials proposed, and r²SCAN+rVV10, optB88-vdW and RPBE are single points on those structures. optB88-vdW is close kin to rev-vdW-DF2, so their agreement shows little, and RPBE has no dispersion, so it binds large fragments too weakly. A star marks what is adsorbed. Each fragment is alone in its cell on a clean face, where a film that grows is crowded and rough. Energies are electronic, with no zero-point energy unless they say so. The slab is Ir72, with its lowest 36 atoms held, in a cell of 1.09 nm² by 25 Å, with a dipole correction. Its k-mesh is 2×2 shifted for structures and 3×3 shifted for energies, which are extrapolated from a Gaussian smearing of 0.2 eV. Each energy had a search for lower electronic states. rev-vdW-DF2's also tested for a magnet, and the other methods have spin only where it found one. Free molecules and solids were relaxed in rev-vdW-DF2 too, in cells and meshes of their own, and each method has one cutoff for them and the slab. Atoms count as bonded within 1.22 times the sum of their covalent radii plus 0.1 Å, and hollows of different stacking aren't told apart. Wavenumbers are with the slab held still, so by the reduced mass the stretch of a bond to one of its atoms is too low, by up to about half where that atom is much the lighter.", "search": "The learned potential PET-MAD relaxed 112 starts, which were made by docking it at random sites. It then tried 96 changes to the lowest. Another learned potential relaxed 144 more starts. DFT relaxed 5 of the proposed structures.", "known_errors": ["Against 9 binding energies of H, O and small molecules on Ru, Rh and Ir, derived from measurements, the mean absolute error was 0.33 eV (29% of the mean size) in rev-vdW-DF2, 0.49 (43%) in r²SCAN+rVV10, 0.33 (29%) in optB88-vdW and 0.29 (25%) in RPBE. In rev-vdW-DF2, all of them were too strong. RPBE's error is mostly that of NH₃ and two alkanes, which it binds too weakly or not at all. In rev-vdW-DF2, 7 differences between them of over 0.2 eV (0.61 on average) were 25% off, and 100% had the right sign. So rev-vdW-DF2 missed our pass mark (0.2 eV and 25%, with differences under 50% off and 85% right in sign). Trends between faces are barely tested. No measured case had a halogen, a precursor or a large ligand, or was on Mo or a compound.", "In all 26 whole reactions that were checked against tabulated enthalpies (of metal halides, carbonyls and RuO₄), all four methods put the way from the gaseous precursor to the film too far uphill, by a mean 1.6 to 1.9 eV a molecule (47% to 57% of the mean size). Their spread doesn't show this error, and how it's shared among the steps is unknown.", "A random 75 early fragments were searched again, about three times as hard and from another seed. In rev-vdW-DF2 that found a state over 0.1 eV lower (3% of a mean formation energy) in 6 of them, by at most 0.8 eV. The larger ones among them had had about 50 to 65 starts on PET-MAD, where later ones have 112."], "formation_energy_eV": {"reaction": "Ir(solid) + 6 CH4(g) → Ir(MeCp)* + 8.5 H2(g)", "rev-vdW-DF2": 4.08, "r²SCAN+rVV10": 4.5, "optB88-vdW": 4.11, "RPBE": 5.89, "range": "1.81 eV, 39% of their mean size (0.42 eV without RPBE)", "signs": "agree"}, "in_rev-vdW-DF2": {"bonded": "Ir to 5 Ir", "bonds_to_the_slab_Å": {"Ir1–Ir(s)": [2.63, 2.63, 2.73, 2.73, 2.81]}, "own_bonds_Å": {"Ir1–C6": 2.26, "C2–C6": 1.49, "Ir1–C7": 2.22, "C6–C7": 1.44, "Ir1–C9": 2.23, "C7–C9": 1.44, "Ir1–C11": 2.23, "C9–C11": 1.43, "Ir1–C13": 2.24, "C6–C13": 1.44, "C11–C13": 1.44}, "bader_charge_e": 0.32, "bader_charges_e": {"Ir1": 0.22, "C2": 0.04, "C6": -0.05, "C7": -0.09, "C9": -0.08, "C11": -0.08, "C13": -0.09}, "work_function_eV": {"clean": 5.53, "with_it": 4.35}, "d_band_centre_of_the_bonded_atoms_when_clean_eV": -2.1, "largest_move_of_a_slab_atom_Å": 0.04, "wavenumbers_cm-1": "48 62 83 94 97 124 160 185 302 320 351 354 550 563 608 803 813 834 859 887 901 957 1006 1010 1025 1042 1210 1214 1313 1351 1362 1367 1417 1427 1453 2919 2979 2995 3124 3134 3139 3152", "poses_and_their_eV_above_it_on_the_structures_mesh": [["Ir to 5 Ir", 0.0], ["Ir to 5 Ir", 0.06], ["Ir to 5 Ir; C to 1 Ir (×2)", 0.3]], "structure_Å": "Ir1 0.00 0.00 0.90; C2 2.60 -1.06 2.74; H3 2.48 -2.09 2.37; H4 3.36 -0.57 2.12; H5 2.99 -1.11 3.78; C6 1.31 -0.33 2.71; C7 0.00 -0.88 2.94; H8 -0.21 -1.93 3.13; C9 -0.97 0.18 2.90; H10 -2.04 0.08 3.04; C11 -0.28 1.40 2.62; H12 -0.72 2.38 2.49; C13 1.13 1.09 2.51; H14 1.92 1.81 2.32; Ir(s) -0.99 0.98 -1.33; Ir(s) 1.15 -0.78 -1.33; Ir(s) 1.47 1.80 -0.68; Ir(s) -0.33 -2.55 0.01; Ir(s) -2.44 -0.83 0.01"}, "run_times": ["a search for a fragment's poses with the learned potential PET-MAD (86 atoms): 836 s on 16 vCPUs (Intel Xeon).", "relaxations with a learned potential, and not DFT (86 atoms): 21 s on one shared H100.", "rev-vdW-DF2 relaxation of a slab, 6 runs (72 to 86 atoms): 37 to 612 s each on 16 vCPUs (AMD EPYC, Intel Xeon).", "rev-vdW-DF2 single point on a slab, with a search for lower electronic states, 3 runs (72 to 86 atoms): 23 to 386 s each on 16 vCPUs (AMD EPYC).", "r²SCAN+rVV10 single point on a slab, with a search for lower electronic states, 2 runs (72 to 86 atoms): 120 to 533 s each on 16 vCPUs (AMD EPYC, Intel Xeon).", "optB88-vdW single point on a slab, with a search for lower electronic states, 2 runs (72 to 86 atoms): 48 to 58 s each on 16 vCPUs (AMD EPYC).", "RPBE single point on a slab, with a search for lower electronic states, 2 runs (72 to 86 atoms): 37 to 63 s each on 16 vCPUs (AMD EPYC).", "rev-vdW-DF2 force constants of an adsorbate by finite differences in the DFT code, 3 runs (86 atoms): 664 to 1,376 s each on 16 vCPUs (AMD EPYC, Intel Xeon)."]}